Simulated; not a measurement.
{"formula": "Cu2PdF6", "space_group": "C2/c", "property": "magnetic ground state among collinear orders", "method": {"name": "r²SCAN+U (U = 3 eV on Cu)", "program": "dft", "known_error": "It can choose the wrong order, or give one to a crystal that really has none, and on three antiferromagnets of divalent Cu in our tests, r²SCAN with a U made the strongest coupling 1.3 to 1.9 times the measured one. Its competing phases and elements may have used any of our builds. Put on one zero, their energies agreed within 0.13 meV per atom in nine of ten, but about one magnetic run in fifty ended in another state."}, "notes": ["The moments are spins alone, and a site's is that within a sphere whose radius is about 0.4 of its atom's shortest bond.", "A label such as F2 counts that element's sites, in the structure's order.", "In our tests on five chlorides and bromides, the gap in r²SCAN with a U was up to 1.5 eV too narrow. We have tested no fluoride, whose gap may be several eV too narrow.", "Where Cu is beyond divalent, the gap and the moments can be false: r²SCAN with a U gave both to LaCuO₃, whose films are paramagnetic metals (Wang et al., arXiv:2504.07369, 2025)."], "caution": "Some of these results are doubtful; see the notes after them.", "structure": {"cell": {"a": 9.18, "b": 9.107, "c": 6.741, "beta": 115.09}, "sites": [["Cu", "8f", 0.1296, 0.1011, 0.1425], ["Pd", "4e", 0, 0.451, 0.25], ["F", "8f", 0.1003, 0.0708, 0.4622], ["F", "8f", 0.1444, 0.3929, 0.7318], ["F", "8f", 0.14, 0.3041, 0.2046]], "relaxed_in": "r²SCAN+U (U = 3 eV on Cu)", "starting_structure": "a calculated one from the Alexandria database"}, "values": {"magnetic_order": "antiferromagnetic", "kind_of_order_is_decided_in_this_method": true, "net_moment_μB_per_formula_unit": 0.0, "site_moments_μB": {"Cu": [0.77, -0.77], "F2": [0.05, -0.05], "F3": [0.04, -0.04]}, "list_of_orders": [{"order": "the ground state's order (spins opposed in all of the Cu–Cu pairs at 2.98 Å, all at 3.27 Å, none at 3.84 Å and none at 4.42 Å)", "energy_meV_per_magnetic_atom": -6.6}, {"order": "spins opposed in all of the Cu–Cu pairs at 2.98 Å, all at 3.27 Å, none at 3.84 Å and all at 4.42 Å", "energy_meV_per_magnetic_atom": -4.9}, {"order": "spins opposed in none of the Cu–Cu pairs at 2.98 Å, all at 3.27 Å, all at 3.84 Å and all at 4.42 Å", "energy_meV_per_magnetic_atom": -3.6}, {"order": "spins opposed in none of the Cu–Cu pairs at 2.98 Å, all at 3.27 Å, all at 3.84 Å and none at 4.42 Å", "energy_meV_per_magnetic_atom": -2.7}, {"order": "parallel spins", "energy_meV_per_magnetic_atom": 0}]}, "ground_state": {"method": "r²SCAN+U", "program": "dft", "energy_above_hull_meV_per_atom": 118}, "notes_on_the_results": {"notes": ["By their coarse meshes of k-points, the list's energies can be several meV off.", "The crystal's relaxation moved far from the starting structure.", "Spins are opposed in all of the Cu–Cu pairs at 2.98 Å and in all at 3.27 Å. The spins form (100) layers 2.0 to 2.2 Å apart, two up and two down.", "This is the lowest state found from 16 collinear starts. The list's distances and energies, per Cu, are from rougher runs with fewer k-points, on the structure relaxed from parallel spins. With the full k-points, and relaxed only where that promised a gain, this state lies 6.6 meV per Cu below parallel spins. Relaxing this order promised next to no gain, so its structure is the one to which the parallel start relaxed. The list leaves out further states, from −2.3 up.", "The electrons with a U may settle in several states, and this is the lowest that a search found in this cell."]}}